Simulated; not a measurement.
{"formula": "Li3Pd3Al2", "space_group": "R3m", "property": "plasma frequency and Fermi velocity", "method": {"name": "r²SCAN", "program": "The DFT code and BoltzTraP2 26.3.1", "known_error": "In our tests on 28 metals, its plasma frequencies missed the measured ones by 13% in the median and were mostly too high, most of all in the magnets Fe and FeSn, at 1.7 and 2.6 times the measured."}, "notes": ["BoltzTraP2 interpolated the bands from 213 irreducible k-points. The sums over the Fermi surface are at 300 K, without spin–orbit coupling. The plasma frequency is Drude's, unscreened. All electrons are taken to have one mean free path λ, which isn't calculated. Correlations that make electrons heavier are left out."], "values": {"plasma_frequency_eV": 6.25, "rms_fermi_velocity_1e5_m_per_s": 7.87, "resistivity_times_mean_free_path_1e-16_ohm_m2": 10.3, "lowest_plasma_frequency_eV": 5.56, "highest_plasma_frequency_eV": 6.57, "resistivity_times_mean_free_path_along_best_axis_1e-16_ohm_m2": 9.58, "resistivity_times_mean_free_path_along_worst_axis_1e-16_ohm_m2": 12.0}, "structure": {"cell": {"a": 4.247, "c": 20.993}, "sites": [["Li", "3a", 0, 0, 0], ["Li", "3a", 0, 0, 0.1269], ["Li", "3a", 0, 0, 0.4994], ["Pd", "3a", 0, 0, 0.3754], ["Pd", "3a", 0, 0, 0.624], ["Pd", "3a", 0, 0, 0.8748], ["Al", "3a", 0, 0, 0.2534], ["Al", "3a", 0, 0, 0.747]], "relaxed_in": "r²SCAN", "starting_structure": "a calculated one from the Alexandria database"}, "ground_state": {"method": "r²SCAN", "program": "dft", "energy_above_hull_meV_per_atom": 0, "magnetic_order": "none"}, "notes_on_the_results": {"notes": ["The plasma frequency is 6.57 eV in the ab plane and 5.56 along c, with a root mean square of 6.25. On their own k-mesh, these sums have 0.33 states per eV and atom at the Fermi level.", "The resistivity times λ is 9.58 × 10⁻¹⁶ Ω m² in the ab plane and 12.0 along c, with a harmonic mean of 10.3."]}, "run_times": {"this_property": ["r²SCAN single point with band energies (8 atoms, 500 k-points, bands at 98 k-points): 21 s on 4 vCPUs (Intel Xeon).", "r²SCAN single point with band energies, 2 runs (8 atoms, 500 k-points): 9 s (bands at 320 k-points) and 18 s (bands at 213 k-points) on 16 vCPUs (Intel Xeon).", "BoltzTraP2, band interpolation and Boltzmann transport, 2 runs (8 atoms, 4 bands): 6 s (98 irreducible k-points) and 8 s (213 irreducible k-points) on 4 vCPUs (AMD EPYC).", "Together these used 9.5 vCPU-minutes."]}}